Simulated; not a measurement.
{"formula": "NaFe3Al6Si6O21(BO3)3F", "space_group": "R3m", "property": "barrier to an ion's migration", "of": {"ion": "Na", "charge": 1, "mechanism": "vacancy", "path": "the easiest"}, "method": {"name": "r²SCAN+U (U = 2.5 eV on Fe) in a supercell, on paths from nudged elastic bands in the learned potential PET-OMat", "program": "The DFT code, with UPET 0.3.1 and ASE 3.30 for the paths", "known_error": "For vacancies of singly charged cations in eleven crystals in our tests, plain r²SCAN missed measured barriers by 0.1 eV on average, and at worst by 0.3 eV; none of those tests was on a magnet."}, "notes": ["The remaining notes are on the crystal's structure and ground state.", "In our tests on oxides, the gap in r²SCAN with a U missed measured ones by 0.5 eV on average, and was about as often too wide as too narrow.", "r²SCAN+U can choose the wrong magnetic order, or give one to a crystal that really has none."], "caution": "The crystal's structure or ground state is in some doubt; see the notes after the results.", "structure": {"cell": {"a": 15.879, "c": 7.199}, "sites": [["Na", "3a", 0, 0, 0.0031], ["Fe", "9b", 0.0687, 0.9313, 0.604], ["Al", "18c", 0.0338, 0.4076, 0.2804], ["Si", "18c", 0.0007, 0.1919, 0.2194], ["B", "9b", 0.2226, 0.7774, 0.4327], ["O", "9b", 0.0907, 0.9093, 0.1373], ["O", "9b", 0.1335, 0.8665, 0.6949], ["O", "9b", 0.2393, 0.7607, 0.8092], ["O", "9b", 0.2726, 0.7274, 0.403], ["O", "18c", 0.0047, 0.1939, 0.4434], ["O", "18c", 0.0465, 0.3808, 0.8091], ["O", "18c", 0.1235, 0.3967, 0.4448], ["F", "3a", 0, 0, 0.4463]], "relaxed_in": "r²SCAN+U (U = 2.5 eV on Fe)", "starting_structure": "a calculated one from the Materials Project"}, "values": {"barrier_eV": null}, "ground_state": {"method": "r²SCAN+U", "program": "dft", "energy_above_hull_meV_per_atom": 14, "magnetic_order": "ferrimagnetic", "kind_of_order_is_decided_in_this_method": false}, "notes_on_the_results": {"notes": ["No barrier is given, since with the charge of Na as a simple ion, the saddle's supercell has no gap left, so either that isn't its charge or the supercell is too small.", "The search ran in the learned potential PET-OMat, in a supercell of 100 atoms that repeats every 10.3 Å, with the crystal's lattice held. The vacancy is made by removing Na⁺, against a uniform background charge.", "Energies are counted from the vacancy's lowest form, and the potential's values, with the same correction for the cell's size, are in brackets. Those values and all of the potential's other figures below come from structures that the potential relaxed and DFT didn't. The hop calculated in r²SCAN+U is one of 7.20 Å along c, with its saddle at 5.21 eV (4.68).", "For the lowest vacancy, DFT's energy is that of a structure which the potential relaxed and DFT didn't. The potential's own energies, on structures that it relaxed and DFT didn't, give 4.68 eV. Taken as they stand, DFT's give a path along c at 5.21 eV, which includes +0.13 eV for the cell's size, from structures that the potential relaxed and DFT didn't. That figure fails a check, so it may be far off, and doesn't count as a value.", "In the supercell the potential has 4.54 eV for the saddle that limits its own easiest path, and on the same structures, with no atom moved, a second potential, MACE-MPA-0, has 3.80 eV.", "The remaining notes are on the crystal's structure and ground state.", "The magnetic order is undecided, since the lowest states are too close to rank with confidence.", "A non-collinear magnetic order, of which none was calculated, is likely to be lower."]}, "run_times": {"this_property": ["The learned potential PET-OMat, relaxations and nudged elastic bands for a vacancy's hops, then single points of the smaller cell in MACE-MPA-0 (99 atoms, at least 1 path, minima and saddles relaxed again with 299 atoms): 27 min on 16 vCPUs (AMD EPYC).", "The learned potential PET-OMat, finite-difference Hessian to precondition DFT's steps, 2 runs (99 atoms): 1.8 to 1.9 min each on 4 vCPUs (AMD EPYC).", "r²SCAN+U single point, 4 runs (99 atoms, 1 k-point, spin-polarised, charged cell): 16 to 25 s each on 16 vCPUs, summing to 87 s.", "Together these used 7.7 vCPU-hours."]}}